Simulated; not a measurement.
{"formula": "TlPaWO6", "space_group": "Imma", "property": "spin–orbit splittings at the band edges", "method": {"name": "r²SCAN with spin–orbit coupling", "program": "dft", "known_error": "In our tests on 11 semiconductors with no atom heavier than tellurium, r²SCAN's split-off energies were typically 5% under the measured ones (in Carrier and Wei, arXiv:cond-mat/0403409), while its gaps are usually too narrow, and its spin splittings have had only one test against measurement (Sakano et al., arXiv:1205.3005)."}, "notes": ["The bands, and so the gap, were made self-consistent with spin–orbit coupling, with no atom moved.", "The crystal has an inversion, which with time reversal keeps every level twofold, so no band's spins are split.", "Coordinates of k are in the reciprocal axes of the conventional cell.", "The remaining notes are on the crystal's structure and ground state.", "Few compounds of Pa have been made, so a missing competing phase is likelier than usual.", "Where empty 5f levels set the gap, that in r²SCAN can be far narrower than a hybrid functional's, and we haven't tested it against measurement.", "With spin–orbit coupling a gap in r²SCAN is usually too narrow, so it needn't be nearer the real one than the gap without."], "values": {"r²SCAN_gap_without_the_coupling_eV": 2.49, "r²SCAN_gap_with_the_coupling_eV": 2.3, "valence_top_at": "zone-boundary point k = (0, 0.5, 0.5)", "conduction_bottom_at": "zone-boundary point k = (0, 0, 1)", "valence_spin_splitting_meV": 0, "valence_spin_splitting_coefficient_α_eV_Å": 0, "conduction_spin_splitting_meV": 0, "conduction_spin_splitting_coefficient_α_eV_Å": 0}, "structure": {"cell": {"a": 7.377, "b": 7.851, "c": 11.015}, "sites": [["Tl", "4e", 0, 0.25, 0.6762], ["Pa", "4a", 0, 0, 0], ["W", "4c", 0.25, 0.25, 0.25], ["O", "4e", 0, 0.25, 0.2954], ["O", "4e", 0, 0.25, 0.9154], ["O", "16j", 0.2007, 0.0765, 0.1332]], "relaxed_in": "r²SCAN", "starting_structure": "a calculated one from the Alexandria database"}, "ground_state": {"method": "r²SCAN", "program": "dft", "energy_above_hull_meV_per_atom": 79, "magnetic_order": "none"}, "notes_on_the_results": {"notes": ["Without the coupling, neither edge is a threefold level that lies clear of the other bands, so no split-off energy is given."]}, "run_times": {"this_property": ["r²SCAN+SOC single point with band energies (18 atoms, 3×3×3 k-mesh, with a search for the band edges over many further k-points): 11 s on 16 vCPUs (Intel Xeon)."]}}